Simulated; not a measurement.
{"series": "Guests making the same hops into vacancies of amorphous Ta₃₉Al₁₄N₄₇: hop 3, between sites of Ta", "what_changes": "the guest", "about": "These values are gathered from the members' own records, and the series may have further members that aren't given here. A pair of members is compared in the methods that have both. The methods disagree on it if two put it in opposite orders, each by more than any stated margin, and it's otherwise too close to tell if one is within that margin. Signs are counted likewise. A percentage is null where the mean size is within the margin. Agreement between methods doesn't show that they're right.", "quantities": [{"quantity": "the energy of putting the guest on that site, against both elements, in eV", "methods_and_checks": ["Plane-wave PAW DFT, on paths that a learned potential proposed, in cells of 100 to 120 atoms that learned potentials quenched. The other methods are single points on them, and PBEsol's and RPBE's are scaled to their own volumes. This sort of host hasn't been checked. In metallic glasses, changes between guests in the main method's mean activation over the host's own atom missed those in measured activation energies of diffusion by 105% of their size. Sites differ, and one guest's barriers in one host scatter by a median 60% of their mean."], "members": [{"member": "Li", "PBEsol": 0.04, "RPBE": -0.56}, {"member": "Be", "r²SCAN": 0.59, "PBEsol": 1.06, "RPBE": 0.5}, {"member": "B", "note": "With no vacancy beside it, the guest slid 1.2 Å off the site.", "r²SCAN": 1.05, "PBEsol": 1.3, "RPBE": 0.81}, {"member": "Na", "r²SCAN": 0.03, "PBEsol": 0.62, "RPBE": 0.08}, {"member": "Mg", "r²SCAN": -0.35, "RPBE": -0.29}, {"member": "Al", "r²SCAN": 0.29, "PBEsol": 0.65, "RPBE": 0.39}, {"member": "Si", "r²SCAN": 1.95, "PBEsol": 1.84, "RPBE": 1.85}, {"member": "K", "note": "With no vacancy beside it, the guest slid 1.4 Å off the site.", "PBEsol": 1.21, "RPBE": 0.97}, {"member": "Ti", "r²SCAN": -1.14, "PBEsol": -0.99, "RPBE": -1.06}, {"member": "V", "r²SCAN": 0.19, "PBEsol": 0.7, "RPBE": 0.41}, {"member": "Cr"}, {"member": "Mn"}, {"member": "Fe"}, {"member": "Co"}, {"member": "Ni"}, {"member": "Cu", "r²SCAN": 1.51, "PBEsol": 1.92, "RPBE": 1.25}, {"member": "Zn", "PBEsol": 1.98, "RPBE": 1.51}, {"member": "Ga", "PBEsol": 2.51}, {"member": "Ge", "r²SCAN": 2.2, "PBEsol": 2.24, "RPBE": 1.87}, {"member": "Y", "r²SCAN": -1.72, "PBEsol": -1.47, "RPBE": -1.6}, {"member": "Zr", "r²SCAN": -1.56, "PBEsol": -1.44, "RPBE": -1.45}, {"member": "Nb", "r²SCAN": -0.13, "PBEsol": -0.06, "RPBE": -0.1}, {"member": "Ru", "r²SCAN": 2.02, "PBEsol": 2.31, "RPBE": 1.89}, {"member": "Rh", "r²SCAN": 1.34, "PBEsol": 1.73, "RPBE": 1.12}, {"member": "Pd", "r²SCAN": 1.26, "PBEsol": 1.56, "RPBE": 1.01}, {"member": "Ag", "r²SCAN": 2.01, "PBEsol": 2.38, "RPBE": 1.83}, {"member": "In", "PBEsol": 2.5, "RPBE": 2.2}, {"member": "Sn", "r²SCAN": 2.33, "PBEsol": 2.42, "RPBE": 2.1}, {"member": "Sb", "r²SCAN": 2.25, "RPBE": 2.06}, {"member": "La", "note": "With no vacancy beside it, the guest slid 1.3 Å off the site.", "r²SCAN": -1.44, "PBEsol": -1.11, "RPBE": -1.26}, {"member": "Hf", "r²SCAN": -1.44, "PBEsol": -1.29, "RPBE": -1.29}, {"member": "W", "r²SCAN": 2.05, "PBEsol": 1.89, "RPBE": 1.89}, {"member": "Re", "r²SCAN": 2.95, "PBEsol": 2.94, "RPBE": 2.79}, {"member": "Ir", "PBEsol": 2.63, "RPBE": 2.21}, {"member": "Pt", "r²SCAN": 1.47, "PBEsol": 1.79, "RPBE": 1.2}, {"member": "Au", "r²SCAN": 2.36, "PBEsol": 2.58, "RPBE": 2.03}, {"member": "Bi", "r²SCAN": 2.65, "PBEsol": 2.65, "RPBE": 2.45}]}, {"quantity": "the guest's binding to the vacancy, positive where they attract, in eV", "methods_and_checks": ["Plane-wave PAW DFT, on paths that a learned potential proposed, in cells of 100 to 120 atoms that learned potentials quenched. The other methods are single points on them, and PBEsol's and RPBE's are scaled to their own volumes. This sort of host hasn't been checked. In metallic glasses, changes between guests in the main method's mean activation over the host's own atom missed those in measured activation energies of diffusion by 105% of their size. Sites differ, and one guest's barriers in one host scatter by a median 60% of their mean."], "members": [{"member": "Li", "r²SCAN": -1.15, "PBEsol": -1.07, "RPBE": -1.06}, {"member": "Be", "note": "The guest's places with and without the vacancy are 1.5 Å apart, so the difference between two sites might count as binding."}, {"member": "B", "note": "The guest's places with and without the vacancy are 1.9 Å apart, so the difference between two sites would count as binding."}, {"member": "Na", "r²SCAN": -1.44, "PBEsol": -1.39, "RPBE": -1.31}, {"member": "Mg", "r²SCAN": -0.78, "PBEsol": -0.77, "RPBE": -0.72}, {"member": "Al", "r²SCAN": -0.12, "PBEsol": -0.16, "RPBE": -0.14}, {"member": "Si", "note": "The guest's places with and without the vacancy are 1.1 Å apart, so the difference between two sites might count as binding."}, {"member": "K", "note": "Its record lists a doubt.", "r²SCAN": -1.49, "PBEsol": -1.32, "RPBE": -1.28}, {"member": "Ti", "r²SCAN": -0.34, "PBEsol": -0.33, "RPBE": -0.32}, {"member": "V", "PBEsol": -0.33, "RPBE": -0.43}, {"member": "Cr"}, {"member": "Mn"}, {"member": "Fe"}, {"member": "Co"}, {"member": "Ni"}, {"member": "Cu", "note": "The guest's places with and without the vacancy are 1.2 Å apart, so the difference between two sites might count as binding."}, {"member": "Zn", "note": "The guest's places with and without the vacancy are 2.6 Å apart, so the difference between two sites would count as binding."}, {"member": "Ga", "note": "Its record lists a doubt.", "PBEsol": -0.04}, {"member": "Ge", "RPBE": -0.64}, {"member": "Y", "note": "Its record lists a doubt.", "r²SCAN": -0.3, "PBEsol": -0.32, "RPBE": -0.28}, {"member": "Zr", "r²SCAN": -0.16, "PBEsol": -0.2, "RPBE": -0.15}, {"member": "Nb", "r²SCAN": -0.29, "PBEsol": -0.21, "RPBE": -0.22}, {"member": "Ru", "note": "The pair falls from its start with hardly any barrier, so that is no resting place."}, {"member": "Rh", "note": "The guest's places with and without the vacancy are 1.9 Å apart, so the difference between two sites would count as binding."}, {"member": "Pd", "note": "The guest's places with and without the vacancy are 1.0 Å apart, so the difference between two sites might count as binding."}, {"member": "Ag", "note": "Its record lists a doubt.", "r²SCAN": -1.21, "PBEsol": -1.09, "RPBE": -1.15}, {"member": "In", "PBEsol": -0.8, "RPBE": -0.92}, {"member": "Sn", "r²SCAN": 0.02, "PBEsol": -0.12, "RPBE": -0.18}, {"member": "Sb", "r²SCAN": -0.19, "PBEsol": -0.25, "RPBE": -0.32}, {"member": "La", "r²SCAN": -0.84, "PBEsol": -0.76, "RPBE": -0.59}, {"member": "Hf", "r²SCAN": -0.03, "PBEsol": -0.08, "RPBE": -0.03}, {"member": "W", "r²SCAN": -0.03, "PBEsol": 0.09, "RPBE": 0.01}, {"member": "Re", "note": "Its record lists a doubt.", "r²SCAN": -0.42, "PBEsol": -0.17, "RPBE": -0.31}, {"member": "Ir", "note": "The guest's places with and without the vacancy are 2.2 Å apart, so the difference between two sites would count as binding."}, {"member": "Pt", "note": "Its record lists a doubt.", "r²SCAN": -0.67, "PBEsol": -0.72, "RPBE": -0.82}, {"member": "Au", "note": "The guest's places with and without the vacancy are 1.1 Å apart, so the difference between two sites might count as binding."}, {"member": "Bi", "r²SCAN": -0.33, "PBEsol": -0.32, "RPBE": -0.38}]}, {"quantity": "the hop's barrier, in eV", "methods_and_checks": ["Plane-wave PAW DFT, on paths that a learned potential proposed, in cells of 100 to 120 atoms that learned potentials quenched. The other methods are single points on them, and PBEsol's and RPBE's are scaled to their own volumes. This sort of host hasn't been checked. In metallic glasses, changes between guests in the main method's mean activation over the host's own atom missed those in measured activation energies of diffusion by 105% of their size. Sites differ, and one guest's barriers in one host scatter by a median 60% of their mean."], "members": [{"member": "Li", "r²SCAN": 0.27, "PBEsol": 0.32, "RPBE": 0.2}, {"member": "Be", "note": "Its record lists a doubt.", "r²SCAN": 0.17, "PBEsol": 0.15, "RPBE": 0.13}, {"member": "B", "note": "Its record lists a doubt.", "PBEsol": 0.45, "RPBE": 0.44}, {"member": "Na", "r²SCAN": 0.54, "PBEsol": 0.55, "RPBE": 0.5}, {"member": "Mg", "r²SCAN": 0.32, "PBEsol": 0.33, "RPBE": 0.27}, {"member": "Al", "r²SCAN": 0.2, "PBEsol": 0.18, "RPBE": 0.15}, {"member": "Si", "note": "The guest hardly rests at its start, as its path rises by under 0.05 eV, on the band or in the single points."}, {"member": "K", "note": "Its record lists a doubt.", "r²SCAN": 0.1, "RPBE": 0.12}, {"member": "Ti", "r²SCAN": 0.74, "PBEsol": 1.03, "RPBE": 0.63}, {"member": "V", "r²SCAN": 0.41, "PBEsol": 0.59, "RPBE": 0.31}, {"member": "Cr"}, {"member": "Mn"}, {"member": "Fe"}, {"member": "Co"}, {"member": "Ni"}, {"member": "Cu", "note": "Its record lists a doubt.", "r²SCAN": 0.25, "PBEsol": 0.18, "RPBE": 0.22}, {"member": "Zn", "note": "From both sites the guest relaxed to within 1 Å of one place, so it makes no hop between them."}, {"member": "Ga", "note": "Its record lists a doubt.", "RPBE": 0.02}, {"member": "Ge", "PBEsol": 0.29, "RPBE": 0.34}, {"member": "Y", "note": "Its record lists a doubt.", "r²SCAN": 0.67, "PBEsol": 0.9, "RPBE": 0.63}, {"member": "Zr", "r²SCAN": 0.92, "PBEsol": 1.23, "RPBE": 0.95}, {"member": "Nb", "r²SCAN": 0.97, "PBEsol": 1.31, "RPBE": 1.0}, {"member": "Ru", "note": "The guest hardly rests at its start, as its path rises by under 0.05 eV, on the band or in the single points."}, {"member": "Rh", "note": "Its record lists a doubt.", "r²SCAN": 2.07, "RPBE": 1.83}, {"member": "Pd", "r²SCAN": 0.82, "PBEsol": 0.71, "RPBE": 0.74}, {"member": "Ag", "note": "Its record lists a doubt.", "PBEsol": 0.49}, {"member": "In", "PBEsol": 0.33, "RPBE": 0.19}, {"member": "Sn", "r²SCAN": 1.02, "PBEsol": 0.84, "RPBE": 0.82}, {"member": "Sb", "r²SCAN": 1.88, "PBEsol": 1.54, "RPBE": 1.5}, {"member": "La", "r²SCAN": 0.77, "PBEsol": 0.78, "RPBE": 0.71}, {"member": "Hf", "r²SCAN": 0.93, "PBEsol": 1.12, "RPBE": 0.86}, {"member": "Ta", "r²SCAN": 1.05, "PBEsol": 1.41, "RPBE": 1.13}, {"member": "W", "r²SCAN": 0.83, "PBEsol": 1.14, "RPBE": 0.68}, {"member": "Re", "note": "Its record lists a doubt.", "r²SCAN": 0.3, "PBEsol": 0.3, "RPBE": 0.24}, {"member": "Ir", "note": "Its record lists a doubt.", "r²SCAN": 2.52, "PBEsol": 2.11, "RPBE": 2.21}, {"member": "Pt", "note": "Its record lists a doubt.", "r²SCAN": 1.2, "PBEsol": 1.02, "RPBE": 1.06}, {"member": "Au", "note": "Its record lists a doubt.", "PBEsol": 0.66, "RPBE": 0.66}, {"member": "Bi", "r²SCAN": 1.93, "PBEsol": 1.71, "RPBE": 1.57}]}, {"quantity": "the energy of forming the vacancy beside the guest and making the hop, over that for the host's own atom, in eV", "methods_and_checks": ["Plane-wave PAW DFT, on paths that a learned potential proposed, in cells of 100 to 120 atoms that learned potentials quenched. The other methods are single points on them, and PBEsol's and RPBE's are scaled to their own volumes. This sort of host hasn't been checked. In metallic glasses, changes between guests in the main method's mean activation over the host's own atom missed those in measured activation energies of diffusion by 105% of their size. Sites differ, and one guest's barriers in one host scatter by a median 60% of their mean."], "members": [{"member": "Li", "r²SCAN": 0.36, "PBEsol": -0.02, "RPBE": 0.13}, {"member": "Be", "note": "The guest's places with and without the vacancy are 1.5 Å apart, so the difference between two sites might count as binding."}, {"member": "B", "note": "The guest's places with and without the vacancy are 1.9 Å apart, so the difference between two sites would count as binding."}, {"member": "Na", "r²SCAN": 0.92, "RPBE": 0.67}, {"member": "Mg", "r²SCAN": 0.04, "PBEsol": -0.31, "RPBE": -0.15}, {"member": "Al", "r²SCAN": -0.74, "PBEsol": -1.07, "RPBE": -0.84}, {"member": "Si", "note": "The guest hardly rests at its start, as its path rises by under 0.05 eV, on the band or in the single points."}, {"member": "K", "note": "Its record lists a doubt.", "PBEsol": 0.02, "RPBE": 0.27}, {"member": "Ti", "r²SCAN": 0.03, "PBEsol": -0.06, "RPBE": -0.18}, {"member": "V", "PBEsol": -0.5, "RPBE": -0.4}, {"member": "Cr"}, {"member": "Mn"}, {"member": "Fe"}, {"member": "Co"}, {"member": "Ni"}, {"member": "Cu", "note": "The guest's places with and without the vacancy are 1.2 Å apart, so the difference between two sites might count as binding."}, {"member": "Zn", "note": "From both sites the guest relaxed to within 1 Å of one place, so it makes no hop between them."}, {"member": "Ga", "note": "Its record lists a doubt.", "PBEsol": -1.31, "RPBE": -1.01}, {"member": "Ge", "r²SCAN": -0.12, "PBEsol": -0.65, "RPBE": -0.16}, {"member": "Y", "note": "Its record lists a doubt.", "r²SCAN": -0.08, "PBEsol": -0.2}, {"member": "Zr", "r²SCAN": 0.03, "PBEsol": 0.02, "RPBE": -0.03}, {"member": "Nb", "r²SCAN": 0.21, "RPBE": 0.09}, {"member": "Ru", "note": "The guest hardly rests at its start, as its path rises by under 0.05 eV, on the band or in the single points."}, {"member": "Rh", "note": "The guest's places with and without the vacancy are 1.9 Å apart, so the difference between two sites would count as binding."}, {"member": "Pd", "note": "The guest's places with and without the vacancy are 1.0 Å apart, so the difference between two sites might count as binding."}, {"member": "Ag", "note": "Its record lists a doubt.", "r²SCAN": 0.69, "PBEsol": 0.16, "RPBE": 0.48}, {"member": "In", "PBEsol": -0.28, "RPBE": -0.02}, {"member": "Sn", "r²SCAN": -0.06, "PBEsol": -0.45, "RPBE": -0.13}, {"member": "Sb", "r²SCAN": 1.02, "PBEsol": 0.38, "RPBE": 0.69}, {"member": "La", "r²SCAN": 0.55, "PBEsol": 0.13, "RPBE": 0.17}, {"member": "Hf", "r²SCAN": -0.09, "PBEsol": -0.21, "RPBE": -0.24}, {"member": "W", "r²SCAN": -0.2, "PBEsol": -0.36}, {"member": "Re", "note": "Its record lists a doubt.", "r²SCAN": -0.34, "PBEsol": -0.94, "RPBE": -0.58}, {"member": "Ir", "note": "The guest's places with and without the vacancy are 2.2 Å apart, so the difference between two sites would count as binding."}, {"member": "Pt", "note": "Its record lists a doubt.", "r²SCAN": 0.82, "PBEsol": 0.33}, {"member": "Au", "note": "The guest's places with and without the vacancy are 1.1 Å apart, so the difference between two sites might count as binding."}, {"member": "Bi", "r²SCAN": 1.2, "PBEsol": 0.62, "RPBE": 0.82}]}]}